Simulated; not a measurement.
{"formula": "Ag8GeS6", "space_group": "Pna2_1", "property": "point defect", "of": {"defect": "Ag vacancy", "site": ["Ag", "4a", 0.0137, 0.0175, 0]}, "method": {"name": "r²SCAN supercell at one k-point, searched from several starting structures in PBEsol, corrected for its size, and set against HSE06's band edges", "program": "VASP 6.6.1, with our DFT code for the band edges and the permittivity, and pydefect 0.10.1 for the correction"}, "notes": ["Only the nearest neighbours are listed, so longer bonds may be left out.", "The remaining notes are on the crystal's structure and ground state.", "r²SCAN puts Cu's and Ag's filled d levels too high, so such a compound's gap is typically 0.6 to 1.1 eV too narrow, and can close."], "caution": "Some of these results are doubtful; see the notes after them.", "values": {"host_band_gap_eV": 1.53, "stable_charges": [0, -1], "transition_levels": [{"charges": "0/-1", "above_valence_band_eV": 0.06, "below_conduction_band_eV": 1.48, "kind": "shallow acceptor"}], "formation_energy_with_fermi_level_at_valence_band_top_eV": {"0": 0.96, "-1": 1.02}, "formation_energy_with_fermi_level_in_mid_gap_eV": 0.26, "growth_for_these_energies": {"favours_the_defect": "most", "chemical_potentials_from_elements_at_0_K_eV": {"Ag": -0.26}, "in_equilibrium_with": ["elemental S", "solid Ag₁₀Ge₃S₁₁ (structure by analogy)"]}, "opposite_growth": {"chemical_potentials_from_elements_at_0_K_eV": {"Ag": 0.0}, "in_equilibrium_with": ["elemental Ag"], "adds_to_formation_energy_eV": 0.26}}, "structure": {"cell": {"a": 15.187, "b": 7.489, "c": 10.618}, "sites": [["Ag", "4a", 0.0137, 0.0175, 0], ["Ag", "4a", 0.059, 0.2337, 0.2236], ["Ag", "4a", 0.0683, 0.5725, 0.9048], ["Ag", "4a", 0.0911, 0.6064, 0.5825], ["Ag", "4a", 0.1324, 0.2698, 0.7582], ["Ag", "4a", 0.2234, 0.0057, 0.9714], ["Ag", "4a", 0.2305, 0.8765, 0.5755], ["Ag", "4a", 0.2407, 0.6353, 0.7945], ["Ge", "4a", 0.1234, 0.7317, 0.2372], ["S", "4a", 0.004, 0.7274, 0.1164], ["S", "4a", 0.1139, 0.8259, 0.7549], ["S", "4a", 0.1204, 0.2709, -0.0056], ["S", "4a", 0.1217, 0.4942, 0.3631], ["S", "4a", 0.1276, 0.9727, 0.3612], ["S", "4a", 0.2402, 0.7286, 0.1125]], "relaxed_in": "r²SCAN", "starting_structure": "a measured one from the Crystallography Open Database"}, "ground_state": {"method": "r²SCAN", "program": "our DFT code", "energy_above_hull_meV_per_atom": 0, "magnetic_order": "none"}, "notes_on_the_results": {"notes": ["Charges from +1 to −1 were calculated, in a supercell of 120 atoms whose images lie 13.0 Å apart. There, at one mean-value k-point, away from Γ, VASP relaxed 15 defect structures with PBEsol, and then, with r²SCAN, the best at each charge that the defect held. A relaxation stops, often at its first step in the second functional, once it is predicted to gain under 4 meV more in the first or 8 meV in the second, and that gain is counted. One that runs out of steps may have up to 50 meV left. The size correction (after Kumagai and Oba) uses a static permittivity taken as 13.6 to 17.6 by axis. In our DFT code's perturbation theory with r²SCAN a polar vibration is too near zero in frequency to fix the permittivity, and that vibration is taken as real and very soft. Of three sites it is on the one that is lowest at a charge of −1, by 0.01 and 0.10 eV in PBEsol. Its other charges were started only there, and on another site its levels may differ. Of the eight sites that Ag has, only three were calculated.", "Aligned by the mean electrostatic potential, HSE06's valence-band top lies 0.49 eV below r²SCAN's, and its conduction-band bottom 0.10 eV above r²SCAN's, whose gap is 0.94 eV with the supercell's settings. Unless it is said below, a deep level stays put while those edges move, so its depth changes by that edge's shift.", "The level (0/−1) is shallow: no deeper state of its hole was found by a search that began in PBEsol, and a hydrogen-like model with a calculated band mass of 1 free-electron masses binds it by roughly 0.059 eV.", "At a charge of −1, one Ag atom nearby moves 2.2 Å, to lie between two empty sites, and then has 4 S at 2.49 to 2.95 Å and 1 Ag at 2.88 Å.", "With the Fermi level at the valence-band top, the formation energy is 1.04 eV at a charge of +1. By these runs that charge is never stable, and in a larger cell the defect may not keep it.", "With the Fermi level less than 0.51 eV below the conduction-band bottom its energy is below zero, so it would form until it had pushed the Fermi level back."], "on_the_method": {"known_error": "This sort of defect wasn't checked systematically, but donors' levels deeper than 0.1 eV were 0.4 eV from measured ones on average, and anion vacancies' 0.6 eV; formation energies were 0.5 eV off for Schottky and Frenkel pairs, nearly all in halides, and a like calculation of neutral oxygen vacancies was 0.8 eV off."}}, "run_times": {"this_property": ["Our DFT code, r²SCAN single point (60 atoms, 12 k-points): 22 s on 16 vCPUs (AMD EPYC).", "Our DFT code, HSE06 single point (60 atoms, 4 k-points): 5.1 min on 32 vCPUs (AMD EPYC).", "Our DFT code, r²SCAN single point with band energies (60 atoms, 16 k-points, bands at 4 k-points): 32 s on 16 vCPUs (AMD EPYC).", "Our DFT code, r²SCAN DFPT Γ-point phonons, permittivity and Born charges with their ground state (60 atoms, 24 k-points, 90-point k-mesh for the density and further k-points of its own for the field's response): 20 min on 32 vCPUs (AMD EPYC).", "pydefect, finite-size charge corrections, 14 runs: 2 to 3 s each on 4 vCPUs (AMD EPYC), summing to 34 s.", "Its runs, timed or not, include those on the perfect crystal, and any on an element, but not those behind its hull of competing phases."]}}